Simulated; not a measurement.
{"formula": "LaYRh4", "space_group": "F-43m", "property": "electric field gradients and quadrupole couplings", "method": {"name": "r²SCAN", "program": "dft", "known_error": "In our tests on 74 crystals, 83 quadrupole couplings of various elements lay typically 10% from the measured ones, and within 25% four times in five, though small ones can be far off."}, "notes": ["The gradients are for atoms at rest. Vzz is the tensor's principal value of largest size."], "values": {"sites": {"La": {"Vzz_1e21_V_per_m2": 0.0}, "Y": {"Vzz_1e21_V_per_m2": 0.0}, "Rh": {"Vzz_1e21_V_per_m2": -6.87, "asymmetry": 0.0, "Vzz_axis": "along ⟨111⟩"}}}, "structure": {"cell": {"a": 7.582}, "sites": [["La", "4a", 0, 0, 0], ["Y", "4c", 0.25, 0.25, 0.25], ["Rh", "16e", 0.6247, 0.6247, 0.6247]], "relaxed_in": "r²SCAN", "starting_structure": "a calculated one from the Alexandria database"}, "ground_state": {"method": "r²SCAN", "program": "dft", "energy_above_hull_meV_per_atom": 28, "magnetic_order": "none"}, "notes_on_the_results": {"notes": ["Among the atoms of Rh, Vzz lies along 4 different directions.", "By Löwdin's projections, Rh's d orbitals hold 8.31 electrons, and dxy + dx²−y² − (dxz + dyz)/2 − dz² is +0.19, with z along the axis of Vzz. These counts move charge from anions to cations, so they compare only between sites with like neighbours, and to about 0.03 electron. A positive imbalance makes Vzz more positive, but uneven p orbitals, which aren't counted, often outweigh it."]}, "run_times": {"this_property": ["r²SCAN single point with electric field gradients, 2 runs (6 atoms): 17 s (12×12×12 k-mesh) and 26 s (15×15×15 k-mesh) on 4 vCPUs (AMD EPYC).", "r²SCAN single point (6 atoms, 9×9×9 k-mesh): 10 s on 4 vCPUs (AMD EPYC).", "Together these used 3.5 vCPU-minutes."]}}